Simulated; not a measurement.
{"formula": "Ca2PdGa6", "space_group": "P-3m1", "property": "Bader charges", "method": {"name": "r²SCAN, with Bader's analysis of the density", "program": "our DFT code", "known_error": "In our tests on over 100 crystals, our DFT code's and VASP's mean charges of an element differed by 0.01 e in the median, and by about 0.3 e at most, in perchlorates, where our DFT code's match a calculation with all the electrons."}, "notes": ["A Bader charge is not an oxidation state: in a salt it's usually smaller, and in an alloy it also counts how the atoms share the space.", "Our own script averages the atoms' charges, and gives any maximum of the density on a bond between two like atoms of a non-metal or metalloid to those atoms.", "Electrons between the atoms, as in an electride, count as an atom's unless the density has a maximum there."], "structure": {"cell": {"a": 5.748, "c": 5.977}, "sites": [["Ca", "2d", "1/3", "2/3", 0.1317], ["Pd", "1a", 0, 0, 0], ["Ga", "6i", 0.1727, 0.8273, 0.6696]], "relaxed_in": "r²SCAN", "starting_structure": "a calculated one from the Alexandria database"}, "values": {"mean_charges_e": {"Ca": 1.35, "Pd": -0.97, "Ga": -0.29}, "mean_basin_volumes_Å3": {"Ca": 13.9, "Pd": 22.9, "Ga": 20.0}}, "ground_state": {"method": "r²SCAN", "program": "our DFT code", "energy_above_hull_meV_per_atom": 66, "magnetic_order": "none"}, "run_times": {"this_property": ["Our DFT code, r²SCAN single point with Bader charges (9 atoms, 675 k-points): 29 s on 4 vCPUs (AMD EPYC)."]}}